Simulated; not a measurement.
{"formula": "Co5Ni", "space_group": "Amm2", "property": "Bader charges", "method": {"name": "r²SCAN, with Bader's analysis of the density", "program": "our DFT code", "known_error": "In our tests on over 100 crystals, our DFT code's and VASP's mean charges of an element differed by 0.01 e in the median, and by about 0.3 e at most, in perchlorates, where our DFT code's match a calculation with all the electrons."}, "notes": ["Sites are numbered by element in the order of the structure's list, and are given only where an element's atoms differ by 0.05 e or more.", "A Bader charge is not an oxidation state: in a salt it's usually smaller, and in an alloy it also counts how the atoms share the space.", "Our own script averages the atoms' charges, and gives any maximum of the density on a bond between two like atoms of a non-metal or metalloid to those atoms.", "Electrons between the atoms, as in an electride, count as an atom's unless the density has a maximum there.", "The remaining notes are on the crystal's structure and ground state.", "r²SCAN puts the magnetic metals Cr, Fe and Co too low in energy beside many of their compounds, so one that has been made can seem unstable, most of all where that element is among its competing phases.", "r²SCAN can give a metal moments that are too large, or that the real one lacks, and can choose the wrong order."], "structure": {"cell": {"a": 3.997, "b": 2.463, "c": 12.93}, "sites": [["Co", "2a", 0, 0, 0], ["Co", "2a", 0, 0, 0.3326], ["Co", "2a", 0, 0, 0.6658], ["Co", "2b", 0.5, 0, 0.1098], ["Co", "2b", 0.5, 0, 0.4421], ["Ni", "2b", 0.5, 0, 0.7767]], "relaxed_in": "r²SCAN", "starting_structure": "a calculated one from the Alexandria database"}, "values": {"mean_charges_e": {"Co": 0.03, "Ni": -0.17}, "charges_of_unlike_sites_e": {"Co1": 0.01, "Co2": 0.07, "Co3": 0.02, "Co4": 0.03, "Co5": 0.04}, "mean_basin_volumes_Å3": {"Co": 10.6, "Ni": 10.8}}, "ground_state": {"method": "r²SCAN", "program": "our DFT code", "energy_above_hull_meV_per_atom": 25, "magnetic_order": "ferromagnetic"}, "run_times": {"this_property": ["Our DFT code, r²SCAN single point with Bader charges (6 atoms, 1,440 k-points, spin-polarised): 2.4 min on 4 vCPUs (AMD EPYC)."]}}